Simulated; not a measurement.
{"property": "the formation energy and dipole of a step, from a vicinal face", "crystal": "fcc Rh", "terrace": "(100)", "step": "the step along [010]", "vicinal_face": "(401)", "PBEsol_sizes_ang": {"terraces' width": 7.55, "step's period": 3.77, "step's height": 1.89}, "series": ["The step along [010] on Rh(100), by the terraces' width", "The step along [010] between (100) terraces, on the (401) faces of fcc crystals, by the crystal"], "method": "Plane-wave PAW DFT in VASP 6.6.1, in r²SCAN+rVV10, PBEsol, RPBE and LDA, with the dataset Rh (made for PBE), a cutoff of 400 eV and 0.3 eV of first-order Methfessel–Paxton smearing, from which the energies are extrapolated to none. In rVV10, b is 11.95. PBEsol relaxed the atoms, keeping their symmetry, until no force passed 0.009 eV/Å, with rough real-space projectors and 27 k-points in the whole zone. Each method's energy is a single point on that structure, stretched to the method's own bulk lattice, on 133 k-points in PBEsol and as dense a mesh in the others. Each slab's energy includes a small correction for the truncation of its Ewald sum. The runs have no spin. There is no spin–orbit, zero-point or thermal term. No reconstruction was tried, though some real faces and edges have one.", "definitions": "A vicinal face is a regular staircase of terraces and steps, each one layer high. The step's energy is the face's energy less that of its terraces, for each period or length of step, so it includes the steps' interaction at this spacing. The terraces' part is read from a straight line through the energies of relaxed flat slabs of 4 to 14 layers, whose single points have 1764 k-points, at as many Rh atoms for the area projected on the terrace. That fit, and the mean that gives the terrace's work function, weight the thicker slabs more. The dipole is the fall in the work function from the flat terrace's, times the face's area for each period of step and the vacuum's permittivity, and is positive with its positive end outward. Each slab was cut from the bulk crystal with a centre of inversion, so that its two faces are alike, and no atom is held. Lengths are in Å, and atoms are listed from the outermost in. Neighbours are those within 3.20 Å as cut. An atom's move and the mean change in its distances to them are from the slab as cut. Its d centre is the mean energy of its filled d states, relative to the Fermi level.", "known_errors": "This method missed our check against 13 measured step energies, some of which are free energies at high temperature. r²SCAN+rVV10's median error was 17% (PBEsol 11%, LDA 14%, RPBE 41%), within our mark of 20%, but only 61% of clearly different pairs came in the right order, where we asked for 80%. Its eight values on Cu, Ag, Pt and Pb were all within 20%, and two on TiN(100) within 31%. On Nb(110) it was five times the measured value, whose surface probably held oxygen. Its dipoles were 28% under the measured one on Cu(111), and 76% under on Pt(111). In PBEsol tests, steps' energies on Cu(111), Cu(100), Ru(0001), Mo(110) and Ir(111) stayed within ±1.5% in slabs 16 to 24 Å thick. Al's were up to 17% higher at 18 Å than at 24 Å with a denser k-mesh and wider smearing, and their dipoles were up to 3.5 times as large, or of the other sign. From 24 to 36 Å, four of Al's then stayed within ±3%, though their dipoles still moved by 10 to 28%. One on Ir(110) varied by ±9% from 18 to 30 Å, one on Pb(100) by ±10% from 18 to 24 Å, and one on Pb(111) by ±13% from 18 to 36 Å. On wide terraces of Cu and Ag, a k-mesh 1.7 times as dense each way moved them by 1 to 3%. Relaxing in each method moved those on Cu, Ru, Mo and TiN(100) by at most 0.5%. None of 13 steps found a lower structure when shaken in a cell twice as long.", "step_energy_meV_per_period": {"r²SCAN+rVV10": 443, "PBEsol": 467, "RPBE": 348, "LDA": 497}, "step_energy_meV_per_ang": {"r²SCAN+rVV10": 116.9, "PBEsol": 123.8, "RPBE": 90.3, "LDA": 132.4}, "agreement": "The methods agree on its sign, and their range is 34% of their mean.", "changes_in_PBEsol's_energy_per_period_in_numerical_checks": {"a slab about 13 Å thick in place of 18": "+1 meV (0%)", "a k-mesh about 1.25 times as coarse each way": "-4 meV (1%)", "the two flat slabs of the nearest thicknesses in place of the line through all": "+8 meV (2%)"}, "trial_with_spin": "In r²SCAN+rVV10, on the relaxation's k-mesh and begun with 1 μB on each transition-metal atom, the thinner slab kept up to 0.31 μB on an atom, and changed in energy by +0 meV for each period of step, with its terrace and all that lies beneath.", "vicinal_face's_surface_energy_J_per_m2": {"r²SCAN+rVV10": 3.167, "PBEsol": 3.017, "RPBE": 2.268, "LDA": 3.227}, "vicinal_face's_work_function_eV": {"r²SCAN+rVV10": 4.88, "PBEsol": 4.92, "RPBE": 4.62, "LDA": 5.19}, "step_dipole_debye_per_period": {"r²SCAN+rVV10": 0.24, "PBEsol": 0.228, "RPBE": 0.214, "LDA": 0.222}, "change_in_PBEsol's_dipole_on_the_thinner_slab": "+0.006 debye (3%)", "in_PBEsol": {"missing_neighbours_per_period_beyond_the_terraces'": 2.0, "estimate_from_the_terrace's_energy_and_square_roots_of_neighbour_counts_meV_per_period": 706, "fall_in_the_step's_energy_by_relaxation_meV_per_period": 94, "slab": {"face": "(401)", "atoms": {"Rh": 38}, "thickness_in_the_terrace's_layers": 9.5, "cell_ang": [[3.774, 0.0, 0.0], [1.887, 7.78, 0.0], [0.0, 0.0, 28.9]], "upper_face's_atoms_that_lack_neighbours": ["Rh at 2.83 2.70 22.77; 6 neighbours; moved by +0.00 -0.04 -0.15; bonds -2.8%; d centre -2.19 eV", "Rh at 0.94 0.93 22.35; 8 neighbours; moved by +0.00 +0.01 -0.11; bonds -1.6%; d centre -2.47 eV", "Rh at 4.72 6.89 21.92; 8 neighbours; moved by +0.00 +0.03 -0.08; bonds -1.1%; d centre -2.42 eV", "Rh at 2.83 5.03 21.53; 9 neighbours; moved by +0.00 -0.01 -0.02; bonds -0.7%; d centre -2.59 eV", "Rh at 0.94 3.23 21.11; 11 neighbours; moved by +0.00 +0.02 +0.03; bonds -0.8%; d centre -3.00 eV"]}}, "terrace's_surface_energy_J_per_m2": {"r²SCAN+rVV10": 3.018, "PBEsol": 2.847, "RPBE": 2.15, "LDA": 3.044}, "terrace's_work_function_eV": {"r²SCAN+rVV10": 5.19, "PBEsol": 5.22, "RPBE": 4.89, "LDA": 5.48}, "bulk_lattices_ang": {"r²SCAN+rVV10": {"a": 3.795}, "PBEsol": {"a": 3.774}, "RPBE": {"a": 3.848}, "LDA": {"a": 3.754}}, "run_times": ["r²SCAN+rVV10 fit of a bulk lattice, in VASP (1 atoms): 94 s on 16 vCPUs (AMD EPYC).", "PBEsol fit of a bulk lattice, in VASP (1 atoms): 28 s on 16 vCPUs (Intel Xeon).", "RPBE fit of a bulk lattice, in VASP (1 atoms): 28 s on 16 vCPUs (AMD EPYC).", "LDA fit of a bulk lattice, in VASP (1 atoms): 46 s on 16 vCPUs (AMD EPYC).", "PBEsol relaxation of a slab, in VASP (38 atoms): 381 s on 32 vCPUs (AMD EPYC).", "r²SCAN+rVV10 single point of a slab, in VASP (38 atoms): 2,503 s on 32 vCPUs (Intel Xeon).", "PBEsol relaxation of a slab, in VASP, 12 runs (4 to 28 atoms): 57 to 825 s each on 16 vCPUs (AMD EPYC, Intel Xeon).", "r²SCAN+rVV10 single point of a slab, in VASP, 13 runs (4 to 28 atoms): 177 to 1,535 s each on 16 vCPUs (AMD EPYC, Intel Xeon).", "PBEsol single point of a slab, in VASP, 2 runs (38 atoms): 522 to 745 s each on 32 vCPUs (AMD EPYC).", "PBEsol single point of a slab, in VASP, 12 runs (4 to 28 atoms): 65 to 714 s each on 16 vCPUs (AMD EPYC, Intel Xeon).", "RPBE single point of a slab, in VASP (38 atoms): 687 s on 32 vCPUs (Intel Xeon).", "RPBE single point of a slab, in VASP, 11 runs (4 to 14 atoms): 51 to 589 s each on 16 vCPUs (AMD EPYC).", "LDA single point of a slab, in VASP (38 atoms): 689 s on 32 vCPUs (Intel Xeon).", "LDA single point of a slab, in VASP, 11 runs (4 to 14 atoms): 69 to 646 s each on 16 vCPUs (AMD EPYC, Intel Xeon)."]}